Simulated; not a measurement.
{"formula": "Gd2WO6", "space_group": "P2_12_12_1", "property": "pair of antisites", "of": {"defect": "Gd and W on each other's sites", "charge": 0}, "method": {"name": "r²SCAN supercell, relaxed in a fixed cell", "program": "dft", "known_error": "It wasn't checked against measurement; in seven tests a larger cell changed it by up to 0.34 eV, and may change it by more where the two atoms aren't neighbours or leave their sites."}, "notes": ["Two nearby atoms of unlike elements, from among Gd and W, were exchanged in an antiferromagnetic supercell of 72 atoms that repeats every 10.6 Å, and all atoms were relaxed in the fixed cell.", "Only the neutral defect was calculated, though in a crystal with a gap a charged one may cost less.", "An element's sites are numbered in the order in which the structure lists them.", "The values leave out spin–orbit coupling.", "The remaining notes are on the crystal's structure and ground state.", "A real form can lie above another if it is made at high pressure or temperature. DFT can also misrank two forms, as r²SCAN puts rutile above anatase, and hcp Co above bcc.", "In a wide-gap oxide of Ti, V, Nb, Ta, Mo or W, the gap in r²SCAN is typically 0 to 15% below the measured edge of absorption, by our tests.", "r²SCAN can choose the wrong magnetic order, or give one to a crystal that really has none."], "caution": "The crystal's structure or ground state is in some doubt; see the notes after the results.", "values": {"energy_to_exchange_two_nearby_atoms_eV": 3.37}, "structure": {"cell": {"a": 5.286, "b": 9.15, "c": 10.015}, "sites": [["Gd", "4a", 0.0218, 0.1037, 0.4648], ["Gd", "4a", 0.0342, 0.2194, 0.8711], ["W", "4a", 0.0405, 0.4954, 0.3482], ["O", "4a", 0.077, 0.8464, 0.0288], ["O", "4a", 0.1731, 0.9519, 0.2924], ["O", "4a", 0.1872, 0.6364, 0.8201], ["O", "4a", 0.1897, 0.6383, 0.2379], ["O", "4a", 0.226, 0.112, 0.0668], ["O", "4a", 0.2495, 0.5897, 0.492]], "relaxed_in": "r²SCAN", "starting_structure": "a calculated one from the Materials Project"}, "ground_state": {"method": "r²SCAN", "program": "dft", "energy_above_hull_meV_per_atom": 8, "magnetic_order": "antiferromagnetic", "kind_of_order_is_decided_in_this_method": false}, "notes_on_the_results": {"notes": ["The cheapest pair is Gd1–W (3.30 Å), whose exchange takes 3.37 eV.", "The mean distance to the atoms that were nearest to each site goes from 2.33 to 1.95 Å with W on Gd1's site (6 O, which end at 1.83 to 2.06 Å) and from 1.92 to 2.25 Å with Gd on W's site (6 O, which end at 2.18 to 2.37 Å). The distances that shorten by 0.4 Å or more, to under 3.6 Å, are 2 O–W from 2.35 to 1.85 Å, 1 Gd–O from 3.18 to 2.66 Å, 1 Gd–O from 3.59 to 3.19 Å, 1 Gd–O from 3.92 to 3.48 Å, 1 O–W from 4.12 to 3.52 Å, 1 O–O from 2.89 to 2.45 Å and 9 more, which may include new bonds. Besides, 2 O move by 0.6 to 0.7 Å.", "The exchanged atoms' moments: Gd +6.8 μB, against +6.8 on its own site. Each is counted in a sphere whose size follows the atom's shortest bond, so part of a change can come from that. The crystal's gap in r²SCAN is 3.80 eV, and the swap leaves 2.0 electrons in it, about 0.5 eV above the valence band, and 2.0 empty states in it, about 3.4 eV above the valence band. Further empty levels lie down to about 0.2 eV under the conduction band, and further filled levels lie up to about 0.3 eV above the valence band.", "A learned potential (PET-OMat) gave DFT its first guesses, and found no other low minimum by pushing the atoms around this pair, leaving aside any in which it goes back. Also relaxed: Gd1–W (3.77 Å), 0.51 eV higher; Gd1–W (3.29 Å), 0.57 eV higher; Gd1–W (3.44 Å), 0.97 eV higher. Further pairs were relaxed only with that potential, which puts Gd2–W (3.45 Å), Gd2–W (3.94 Å) and Gd2–W (3.50 Å) higher, though it can misrank them.", "The remaining notes are on the crystal's structure and ground state.", "The crystal lies 8 meV per atom above another structure of this formula, one built by analogy with a form of Sm₂WO₆, in space group P2/c.", "The magnetic order is undecided, since the lowest states are too close to rank with confidence."]}, "run_times": {"this_property": ["The learned potential PET-OMat, relaxations of a supercell with an antisite pair (72 atoms, 7 defect positions): 1.9 min on 16 vCPUs (AMD EPYC).", "r²SCAN relaxation in a fixed cell, 5 runs (72 atoms, 9 k-points, spin-polarised): from 90 s (6 steps) to 2.3 min (9 steps) on 16 vCPUs (AMD EPYC), summing to 9.2 min.", "r²SCAN single point, 15 runs (spin-polarised): from 29 s (36 atoms, 18 k-points) to 68 s (72 atoms, 16 k-points) on 16 vCPUs (AMD EPYC), summing to 12 min.", "Together these used 6.1 vCPU-hours.", "Its runs, timed or not, include those on the perfect crystal."]}}